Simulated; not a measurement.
{"series": "Capture at the levels of C_O–Ge_Si in α-quartz SiO₂", "what_changes": "the charge", "about": "These values are gathered from the members' own records, and the series may have further members that aren't given here. A pair of members is compared in the methods that have both. The methods disagree on it if two put it in opposite orders, each by more than any stated margin, and it's otherwise too close to tell if one is within that margin. Signs are counted likewise. A percentage is null where the mean size is within the margin. Agreement between methods doesn't show that they're right.", "quantities": [{"quantity": "the level above the valence band, in eV", "methods_and_checks": ["DFT, in supercells of 120 to 224 sites, with the screened hybrid HSE06, r²SCAN with 1/ε∞ of exact exchange (DD-r²SCAN), the middle-range hybrid HISS and plain r²SCAN. Each has its own band edges and its own curves, along the line between the two charges' minima. A small v is a vacancy. HSE06's levels passed their lab check, missing 55 measured ones, mostly in Si, Ge and GaN, by 0.13 eV on average (10% of the gap), while HISS's and r²SCAN's failed it. HSE06's differences within a host missed by 0.14 eV, nearly their own mean size, its only three in oxides were about 0.4 eV too shallow, and no gate oxide or silicon nitride was checked."], "members": [{"member": "(+3/+2)", "note": "Its own record has further notes. In C_O–Ge_Si(+3), Ge has left its site. It's outside the gap in r²SCAN. The search for starts, in HSE06 or r²SCAN, met a state well under its own lowest C_O–Ge_Si(+3), at this charge or another, in which the host had rearranged further or another defect had formed. That state wasn't taken as a start.", "HSE06": 0.22, "DD-r²SCAN": 2.02, "HISS": 0.9, "r²SCAN": -0.58}, {"member": "(+2/+1)", "note": "+1 is never the stable charge. Its own record has further notes.", "HSE06": 2.74, "DD-r²SCAN": 4.24, "HISS": 3.38, "r²SCAN": 1.81}, {"member": "(0/-1)", "note": "Its own record has further notes.", "HSE06": 4.71, "DD-r²SCAN": 6.65, "HISS": 5.58, "r²SCAN": 3.81}, {"member": "(-1/-2)", "note": "Its own record has further notes.", "HSE06": 5.66, "DD-r²SCAN": 7.73, "HISS": 6.59, "r²SCAN": 4.86}], "agreement": {"margin": 0.03, "all methods": {"on_each_pair's_order": {"agree": 6, "disagree": 0}}, "DD-r²SCAN against HSE06": {"on_each_member's_sign": {"agree": 4, "disagree": 0}, "on_each_pair's_order": {"agree": 6, "disagree": 0}, "mean_difference": 1.83, "mean_absolute_difference_as_percent_of_the_mean_size": 54.8, "mean_absolute_difference_in_changes_between_members_as_percent_of_their_mean_size": 10.1}, "HISS against HSE06": {"on_each_member's_sign": {"agree": 4, "disagree": 0}, "on_each_pair's_order": {"agree": 6, "disagree": 0}, "mean_difference": 0.78, "mean_absolute_difference_as_percent_of_the_mean_size": 23.4, "mean_absolute_difference_in_changes_between_members_as_percent_of_their_mean_size": 5.8}, "r²SCAN against HSE06": {"on_each_pair's_order": {"agree": 6, "disagree": 0}, "mean_difference": -0.857, "mean_absolute_difference_as_percent_of_the_mean_size": 25.7, "mean_absolute_difference_in_changes_between_members_as_percent_of_their_mean_size": 2.7}}}, {"quantity": "the mean of the two charges' relaxation energies, in eV", "methods_and_checks": ["DFT, in supercells of 120 to 224 sites, with the screened hybrid HSE06, r²SCAN with 1/ε∞ of exact exchange (DD-r²SCAN), the middle-range hybrid HISS and plain r²SCAN. Each has its own band edges and its own curves, along the line between the two charges' minima. A small v is a vacancy. These missed their lab check: 20 in HSE06, mostly in GaN, were too large by 0.17 eV on average (53% of their mean), as an offset and not a factor, though changes within a host were good to 28%."], "members": [{"member": "(+3/+2)", "note": "Its own record has further notes. In C_O–Ge_Si(+3), Ge has left its site. HSE06's, HISS's and r²SCAN's rest on an extended curve.", "HSE06": 2.67, "HISS": 2.92}, {"member": "(+2/+1)", "note": "+1 is never the stable charge. Its own record has further notes.", "HSE06": 1.79, "DD-r²SCAN": 2.03, "HISS": 1.98, "r²SCAN": 1.68}, {"member": "(0/-1)", "note": "Its own record has further notes.", "HSE06": 1.35, "DD-r²SCAN": 1.35, "HISS": 1.36, "r²SCAN": 1.29}, {"member": "(-1/-2)", "note": "Its own record has further notes.", "HSE06": 1.95, "DD-r²SCAN": 2.07, "HISS": 2.06, "r²SCAN": 1.84}]}, {"quantity": "the classical barrier to capturing an electron, in eV, where the level is in the gap and the curves give one under 2.5", "methods_and_checks": ["DFT, in supercells of 120 to 224 sites, with the screened hybrid HSE06, r²SCAN with 1/ε∞ of exact exchange (DD-r²SCAN), the middle-range hybrid HISS and plain r²SCAN. Each has its own band edges and its own curves, along the line between the two charges' minima. A small v is a vacancy. These missed their lab check: half of 16 in HSE06 were 0.12 to 2.3 eV where the measured activation energy is under 0.09, so a high one doesn't show that the real capture is slow."], "members": [{"member": "(+3/+2)", "note": "Its own record has further notes. In C_O–Ge_Si(+3), Ge has left its site. HSE06's is over 2.5."}, {"member": "(+2/+1)", "note": "+1 is never the stable charge. Its own record has further notes. HSE06's, HISS's and r²SCAN's rest on an extended curve."}, {"member": "(0/-1)", "note": "Its own record has further notes. HSE06's, DD-r²SCAN's, HISS's and r²SCAN's rest on an extended curve."}, {"member": "(-1/-2)", "note": "Its own record has further notes.", "HSE06": 0.02, "HISS": 0.07, "r²SCAN": 0.02}]}, {"quantity": "the classical barrier to capturing a hole, in eV, where the level is in the gap and the curves give one under 2.5", "methods_and_checks": ["DFT, in supercells of 120 to 224 sites, with the screened hybrid HSE06, r²SCAN with 1/ε∞ of exact exchange (DD-r²SCAN), the middle-range hybrid HISS and plain r²SCAN. Each has its own band edges and its own curves, along the line between the two charges' minima. A small v is a vacancy. These missed their lab check: half of 16 in HSE06 were 0.12 to 2.3 eV where the measured activation energy is under 0.09, so a high one doesn't show that the real capture is slow."], "members": [{"member": "(+3/+2)", "note": "Its own record has further notes. In C_O–Ge_Si(+3), Ge has left its site."}, {"member": "(+2/+1)", "note": "+1 is never the stable charge. Its own record has further notes.", "r²SCAN": 0.05}, {"member": "(0/-1)", "note": "Its own record has further notes. HSE06's and r²SCAN's rest on an extended curve."}, {"member": "(-1/-2)", "note": "Its own record has further notes. HSE06's is over 2.5."}]}]}